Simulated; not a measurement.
{"formula": "CaYAgSe2S", "space_group": "Cmcm", "property": "effective masses", "method": {"name": "r²SCAN without spin–orbit coupling or phonons, as the bare bands' conductivity masses, averaged over each edge's carriers at 300 K", "program": "The DFT code and BoltzTraP2 26.3.1", "known_error": "In our tests against HSE06 with spin–orbit coupling, r²SCAN's mean masses were 8% off for the electrons of 12 semiconductors and 13% off for the holes of nine, which were mostly too light."}, "notes": ["A carrier's mass is the harmonic mean over directions.", "The distance to the next band is the least at one k-point, among the states within 0.1 eV of the edge.", "Coordinates of k are in the reciprocal axes of the conventional cell.", "The remaining notes are on the crystal's structure and ground state.", "r²SCAN puts Cu's and Ag's filled d levels too high, so such a compound's gap is typically 0.6 to 1.1 eV too narrow, and can close."], "structure": {"cell": {"a": 4.064, "b": 13.317, "c": 10.394}, "sites": [["Ag", "4c", 0, 0.4796, 0.25], ["Ca", "4c", 0, 0.7457, 0.25], ["Y", "4a", 0, 0, 0], ["Se", "8f", 0, 0.3535, 0.06], ["S", "4c", 0, 0.0934, 0.25]], "relaxed_in": "r²SCAN", "starting_structure": "a calculated one from the Open Quantum Materials Database"}, "values": {"electron_mass_mₑ": 0.76, "electron_masses_by_direction_mₑ": {"along a": 0.45, "along b": 1.1, "along c": 1.3}, "electron_density_of_states_mass_mₑ": 0.82, "effective_density_of_conduction_states_at_300_K_per_cm3": 1.9e+19, "conduction_bottom_at": "zone-boundary point k = (0, 1, 0)", "distance_to_the_next_conduction_band_eV": 0.15, "hole_mass_mₑ": 0.86, "hole_masses_by_direction_mₑ": {"along c": 0.59, "along a": 1.0, "along b": 1.2}, "hole_density_of_states_mass_mₑ": 0.84, "effective_density_of_valence_states_at_300_K_per_cm3": 1.9e+19, "valence_top_at": "Γ", "distance_to_the_next_valence_band_eV": 0.04}, "ground_state": {"method": "r²SCAN", "program": "dft", "energy_above_hull_meV_per_atom": 73, "magnetic_order": "none"}, "run_times": {"this_property": ["r²SCAN single point with band energies, 2 runs (12 atoms, 48 k-points): 12 s (bands at 34 k-points) and 26 s (bands at 50 k-points) on 4 vCPUs (AMD EPYC).", "r²SCAN single point with band energies, 4 runs (12 atoms, 48 k-points): from 14 s (bands at 320 k-points) to 17 s (bands at 155 k-points) on 16 vCPUs (AMD EPYC), summing to 63 s.", "BoltzTraP2, band interpolation and Boltzmann transport (12 atoms, 6 bands, 449 irreducible k-points): 13 s on 4 vCPUs (AMD EPYC).", "Together these used 20 vCPU-minutes."]}}